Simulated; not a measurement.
{"formula": "Sc4ZrSb5", "space_group": "Immm", "property": "electric field gradients and quadrupole couplings", "method": {"name": "r²SCAN+rVV10", "program": "dft", "known_error": "In our tests on 74 crystals, 83 quadrupole couplings of various elements lay typically 10% from the measured ones, and within 25% four times in five, though small ones can be far off."}, "notes": ["The gradients are for atoms at rest. Vzz is the tensor's principal value of largest size. A coupling is the size of eQVzz/h, for the isotope's tabulated quadrupole moment Q (Stone, IAEA, INDC(NDS)-0833, 2021). A site's number counts its element's sites in the structure's order.", "Spin–orbit coupling is left out, which can move the gradients at and beside Sb. In our tests it moved some heavy elements' by next to nothing, and Bi's in Bi₂Se₃ by over half."], "caution": "Some of these results are doubtful; see the notes after them.", "structure": {"cell": {"a": 4.13, "b": 5.841, "c": 20.702}, "sites": [["Sc", "4i", 0, 0, 0.2001], ["Sc", "4i", 0, 0, 0.3996], ["Zr", "2a", 0, 0, 0], ["Sb", "2d", 0.5, 0, 0.5], ["Sb", "4j", 0.5, 0, 0.1004], ["Sb", "4j", 0.5, 0, 0.3002]], "relaxed_in": "r²SCAN+rVV10", "starting_structure": "a calculated one from the Alexandria database"}, "values": {"sites": {"Sc1": {"Vzz_1e21_V_per_m2": -0.35, "asymmetry": 0.79, "isotope": "45Sc", "quadrupole_coupling_size_MHz": 1.89, "highest_NQR_line_MHz": 0.377}, "Sc2": {"Vzz_1e21_V_per_m2": 0.08, "asymmetry": 0.44, "isotope": "45Sc", "quadrupole_coupling_size_MHz": 0.439, "highest_NQR_line_MHz": 0.092}, "Zr": {"Vzz_1e21_V_per_m2": -1.43, "asymmetry": 0.23, "isotope": "91Zr", "quadrupole_coupling_size_MHz": 6.07, "highest_NQR_line_MHz": 1.8}, "Sb1": {"Vzz_1e21_V_per_m2": 0.12, "asymmetry": 0.11, "Vzz_axis": "along a", "isotope": "121Sb", "quadrupole_coupling_size_MHz": 1.58, "highest_NQR_line_MHz": 0.473}, "Sb2": {"Vzz_1e21_V_per_m2": 0.82, "asymmetry": 0.06, "Vzz_axis": "along a", "isotope": "121Sb", "quadrupole_coupling_size_MHz": 10.7, "highest_NQR_line_MHz": 3.22}, "Sb3": {"Vzz_1e21_V_per_m2": 0.33, "asymmetry": 0.72, "Vzz_axis": "along c", "isotope": "121Sb", "quadrupole_coupling_size_MHz": 4.38, "highest_NQR_line_MHz": 1.21}}}, "ground_state": {"method": "r²SCAN+rVV10", "program": "dft", "energy_above_hull_meV_per_atom": 12, "magnetic_order": "none"}, "notes_on_the_results": {"notes": ["At Sb1, a coarser mesh of k-points changes the gradient by 20%.", "At Sb3, a coarser mesh of k-points changes the gradient by 5%.", "By Löwdin's projections, Sb1's p orbital along the axis of Vzz holds 1.35 electrons, and the two across it 1.33 each on average; Sb2's p orbital along the axis of Vzz holds 1.32 electrons, and the two across it 1.33 each on average; Sb3's p orbital along the axis of Vzz holds 1.36 electrons, and the two across it 1.36 each on average. These counts move charge from anions to cations, so they compare only between sites with like neighbours, and to about 0.03 electron. In our tests an imbalance of under 0.2 electron followed the gradient poorly.", "At Sc1, Sc2 and Zr, a coarser mesh of k-points may change the gradient by up to a quarter, or by 0.04 × 10²¹ V/m² where it is small."]}, "run_times": {"this_property": ["r²SCAN+rVV10 single point with electric field gradients, 2 runs (10 atoms): 20 s (768 k-points) and 25 s (1,620 k-points) on 16 vCPUs (AMD EPYC).", "r²SCAN+rVV10 single point (10 atoms, 392 k-points): 18 s on 16 vCPUs (AMD EPYC).", "Together these used 17 vCPU-minutes."]}}